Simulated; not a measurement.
{"formula": "Mg14MnFeO16", "space_group": "P4/mmm", "property": "effective masses", "method": {"name": "r²SCAN+U without spin–orbit coupling or phonons, as the bare bands' conductivity masses, averaged over each edge's carriers at 300 K", "program": "The DFT code and BoltzTraP2 26.3.1"}, "notes": ["A carrier's mass is the harmonic mean over directions.", "The distance to the next band is the least at one k-point, among the states within 0.1 eV of the edge.", "The moments are held in their order, which a real crystal may have lost at 300 K. Another order, even of nearly the same energy, can halve or double a heavy mass.", "Values are capped at 50 mₑ. A heavier mass is only rough, and the interpolation's noise can make it far too light.", "The calculated cell is nearly 32 copies of a smaller one. That folds the bands, so the next band can be the same one, brought from another wavevector.", "These masses can depend strongly on the U, and with the same U two codes differed by a quarter in one of our tests. Real carriers in such a crystal may hop as small polarons, which are left out.", "The remaining notes are on the crystal's structure and ground state.", "In our tests on oxides, the gap in r²SCAN with a U missed measured ones by 0.5 eV on average, and was about as often too wide as too narrow.", "r²SCAN+U can choose the wrong magnetic order, or give one to a crystal that really has none."], "caution": "Some of these results are doubtful; see the notes after them.", "values": {"electron_mass_mₑ": "over 50", "electron_masses_by_direction_mₑ": {"in the ab plane": "over 50", "along c": 29}, "electron_density_of_states_mass_mₑ": 16, "effective_density_of_conduction_states_at_300_K_per_cm3": 1.6e+21, "distance_to_the_next_conduction_band_of_its_spin_eV": 0.0, "hole_mass_mₑ": 3.0, "hole_masses_by_direction_mₑ": {"in the ab plane": 7.9, "along c": 1.4}, "hole_density_of_states_mass_mₑ": 3.3, "effective_density_of_valence_states_at_300_K_per_cm3": 1.5e+20, "distance_to_the_next_valence_band_of_its_spin_eV": 0.1}, "structure": {"cell": {"a": 8.483, "c": 4.219}, "sites": [["Mg", "2e", 0, 0.5, 0.5], ["Mg", "4k", 0.2512, 0.2512, 0.5], ["Mg", "4l", 0.2519, 0, 0], ["Mg", "4n", 0.2475, 0.5, 0], ["Mn", "1b", 0, 0, 0.5], ["Fe", "1d", 0.5, 0.5, 0.5], ["O", "1a", 0, 0, 0], ["O", "1c", 0.5, 0.5, 0], ["O", "2f", 0, 0.5, 0], ["O", "4j", 0.2503, 0.2503, 0], ["O", "4m", 0.2568, 0, 0.5], ["O", "4o", 0.2448, 0.5, 0.5]], "relaxed_in": "r²SCAN+U (U = 1.7 eV on Mn and 2.5 eV on Fe)", "starting_structure": "a calculated one from the Materials Project"}, "ground_state": {"method": "r²SCAN+U", "program": "dft", "energy_above_hull_meV_per_atom": 13, "magnetic_order": "antiferromagnetic"}, "notes_on_the_results": {"notes": ["Electrons: 100 mₑ in the ab plane and 29.1 along c, with a harmonic mean of 56. Their density-of-states mass, with all bands and valleys, is 15.9 mₑ. At the edge's own wavevector, the next band of its spin lies 0.04 eV higher. Among the states within 0.1 eV of the edge, that vertical distance falls to zero.", "A check of the slopes at some points suggests that the interpolation makes the electrons about 8% too heavy.", "The remaining notes are on the crystal's structure and ground state.", "The lowest calculated mixture of competing phases rests on the fitted energy of Fe, with which that metal's compounds are usually off by 0.1 eV for each of its atoms, and seldom by over 0.3. Alloys and other metal-rich compounds of Fe are left out in r²SCAN+U, and one of them might lower the mixture."], "on_the_method": {"known_error": "We have no test on magnets or on bands as narrow as its electrons' and holes', whose masses depend strongly on the functional and the U, and whose real carriers often hop as small polarons."}}, "run_times": {"this_property": ["r²SCAN+U single point with band energies, 8 runs (64 atoms, 5×5×5 k-mesh, spin-polarised): from 36 s (bands at 18 k-points) to 3.8 min (bands at 160 k-points) on 16 vCPUs (AMD EPYC), summing to 18 min.", "BoltzTraP2, band interpolation and Boltzmann transport (64 atoms, 12 bands, 236 irreducible k-points): 9 s on 4 vCPUs (AMD EPYC).", "Together these used 4.9 vCPU-hours."]}}